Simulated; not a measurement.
{"formula": "Y3Mg3Au2Al", "space_group": "P-62m", "property": "Bader charges", "method": {"name": "r²SCAN, with Bader's analysis of the density", "program": "our DFT code", "known_error": "In our tests on over 100 crystals, our DFT code's and VASP's mean charges of an element differed by 0.01 e in the median, and by about 0.3 e at most, in perchlorates, where our DFT code's match a calculation with all the electrons."}, "notes": ["A Bader charge is not an oxidation state: in a salt it's usually smaller, and in an alloy it also counts how the atoms share the space.", "Our own script averages the atoms' charges, and gives any maximum of the density on a bond between two like atoms of a non-metal or metalloid to those atoms.", "Electrons between the atoms, as in an electride, count as an atom's unless the density has a maximum there.", "The values leave out spin–orbit coupling."], "values": {"mean_charges_e": {"Y": 1.62, "Mg": 1.34, "Au": -2.86, "Al": -3.18}, "mean_basin_volumes_Å3": {"Y": 17.6, "Mg": 8.3, "Au": 41.5, "Al": 46.5}}, "structure": {"cell": {"a": 7.636, "c": 4.104}, "sites": [["Y", "3f", 0.4162, 0, 0], ["Mg", "3g", 0.7512, 0, 0.5], ["Au", "2d", "1/3", "2/3", 0.5], ["Al", "1a", 0, 0, 0]], "relaxed_in": "r²SCAN", "starting_structure": "a calculated one from the Open Quantum Materials Database"}, "ground_state": {"method": "r²SCAN", "program": "our DFT code", "energy_above_hull_meV_per_atom": 45, "magnetic_order": "none"}, "run_times": {"this_property": ["Our DFT code, r²SCAN single point with Bader charges (9 atoms, 588 k-points): 31 s on 4 vCPUs (AMD EPYC)."]}}